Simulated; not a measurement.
{"formula": "Fe3CoAs4", "space_group": "Pm", "property": "Bader charges", "method": {"name": "r²SCAN, with Bader's analysis of the density", "program": "our DFT code", "known_error": "In our tests on over 100 crystals, our DFT code's and VASP's mean charges of an element differed by 0.01 e in the median, and by about 0.3 e at most, in perchlorates, where our DFT code's match a calculation with all the electrons."}, "notes": ["Sites are numbered by element in the order of the structure's list, and are given only where an element's atoms differ by 0.05 e or more.", "A Bader charge is not an oxidation state: in a salt it's usually smaller, and in an alloy it also counts how the atoms share the space.", "Our own script averages the atoms' charges, and gives any maximum of the density on a bond between two like atoms of a non-metal or metalloid to those atoms.", "Electrons between the atoms, as in an electride, count as an atom's unless the density has a maximum there.", "The remaining notes are on the crystal's structure and ground state.", "r²SCAN puts the magnetic metals Cr, Fe and Co too low in energy beside many of their compounds, so one that has been made can seem unstable, most of all where that element is among its competing phases.", "r²SCAN can give a metal moments that are too large, or that the real one lacks, and can choose the wrong order."], "caution": "The crystal's structure or ground state is in some doubt; see the notes after the results.", "structure": {"cell": {"a": 5.445, "b": 3.389, "c": 6.018, "beta": 90.31}, "sites": [["Fe", "1a", 0, 0, 0], ["Fe", "1a", 0.4984, 0, 0.9036], ["Fe", "1b", 0.0077, 0.5, 0.4068], ["Co", "1b", 0.5054, 0.5, 0.4897], ["As", "1a", 0.3012, 0, 0.2844], ["As", "1a", 0.7902, 0, 0.6192], ["As", "1b", 0.2103, 0.5, 0.773], ["As", "1b", 0.7071, 0.5, 0.1267]], "relaxed_in": "r²SCAN", "starting_structure": "a guess, made by putting other elements into another crystal's structure, and relaxing or resizing it with learned potentials"}, "values": {"mean_charges_e": {"Fe": 0.48, "Co": 0.19, "As": -0.41}, "charges_of_unlike_sites_e": {"As1": -0.37, "As2": -0.38, "As3": -0.44, "As4": -0.44}, "mean_basin_volumes_Å3": {"Fe": 10.6, "Co": 10.7, "As": 17.1}}, "ground_state": {"method": "r²SCAN", "program": "our DFT code", "energy_above_hull_meV_per_atom": 61, "magnetic_order": "antiferromagnetic", "kind_of_order_is_decided_in_this_method": false}, "notes_on_the_results": {"notes": ["The remaining notes are on the crystal's structure and ground state.", "The magnetic order is undecided, since the lowest states are too close to rank with confidence."]}, "run_times": {"this_property": ["Our DFT code, r²SCAN single point with Bader charges (16 atoms, 396 k-points, spin-polarised): 2.1 min on 16 vCPUs (AMD EPYC)."]}}